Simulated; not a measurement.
{"step": "CHC* → C2* + H*", "face": "Mo₅Si₃(110)", "about": "Part of a network of reactions for the thermal atomic layer deposition of Mo5Si3 on itself. The slab was cut from the crystal at rev-vdW-DF2's lattice (a = 9.661, c = 4.905 Å), and is 6.8 Å thick, with its lowest 39% of atoms held and Si outermost. In rev-vdW-DF2 it had the lowest surface energy of 18 endings of 3 low-index faces that aren't polar, each in its smallest cell, at chemical potentials midway between those of the film's equilibria with its two neighbouring solids. In rev-vdW-DF2's tests of this slab with Cl, CO and an adatom, a finer k-mesh than the energies' moved an energy of adsorption by up to 0.01 eV (0.7%), a wider cell (where the site was the same) by 0.010 eV (0.5%), and more held layers by 0.11 eV (5.8%), where the percentages are of those energies' mean size.", "method": "Plane-wave PAW DFT in our DFT code. rev-vdW-DF2 made the structures and vibrations, from starts that learned potentials proposed, and r²SCAN+rVV10, optB88-vdW and RPBE are single points on those structures. optB88-vdW is close kin to rev-vdW-DF2, so their agreement shows little, and RPBE has no dispersion, so it binds large fragments too weakly. A star marks what is adsorbed. Each fragment is alone in its cell on a clean face, where a film that grows is crowded and rough. Energies are electronic, with no zero-point energy unless they say so. The slab is Mo30Si24, with its lowest 21 atoms held, in a cell of 1.01 nm² by 22.5 Å, with a dipole correction. Its k-mesh is 2×2 shifted for structures and 3×3 for energies, which are extrapolated from a Gaussian smearing of 0.2 eV. Each energy had a search for lower electronic states. rev-vdW-DF2's also tested for a magnet, and the other methods have spin only where it found one. Wavenumbers are with the slab held still, so by the reduced mass the stretch of a bond to one of its atoms is too low, by up to about half where that atom is much the lighter. Reactants and products are each at their lowest found, and apart, from runs that aren't among those timed here. Atoms count as bonded within 1.22 times the sum of their covalent radii plus 0.1 Å, and hollows of different stacking aren't told apart.", "search": "The learned potential PET-MAD began 18 scans and 40 guesses with the bonds half made, and refined the lowest, which it also tried at 24 other places. Another learned potential climbed from 32 copies of the lowest tops. A second search began from a low pose of CHC* that DFT had relaxed, and DFT also tried pulling that apart. DFT tried 4 of the lowest paths, and a lower one may exist. Moves between sites and conformers are taken to be faster than the step. One calculator jumped between all these structures, which is the likely cause of any warning on its trajectory's energy.", "known_errors": ["Against 15 barriers of small molecules on Ru, Rh, Ir and NiAl, derived from measurements (three are those of functionals that match molecular beams, one of them RPBE), the mean absolute error was 0.41 eV (46% of the mean size) in rev-vdW-DF2, 0.50 (55%) in r²SCAN+rVV10, 0.35 (39%) in optB88-vdW and 0.16 (18%) in RPBE. On average rev-vdW-DF2 put the 7 from the gas 0.56 eV (77%) too low, the 5 splittings on the surface 0.29 eV (31%) too low and the 3 recombinations 0.28 eV (22%) too high. In rev-vdW-DF2, 29 differences between them of over 0.2 eV (0.87 on average) were 58% off, and 86% had the right sign. So rev-vdW-DF2 missed our pass mark (0.2 eV and 25%, with differences under 50% off and 85% right in sign). RPBE met it. Trends between faces are barely tested. No measured case had a halogen, a precursor or a large ligand, or was on Mo or a silicide.", "A random 162 steps were searched again on PET-MAD alone, about three times as hard and from another seed. In rev-vdW-DF2 its top was over 0.1 eV lower (about 14% of a typical barrier) in 24, and that much higher in 11. Only 10 of the lower ones were converged saddles that lead to the products, and those were at most 0.5 eV lower.", "As a test of the program alone, VASP made r²SCAN+rVV10 single points on the same structures for 1099 steps of smaller fragments without spin. Its barriers differed from our DFT code's by a mean 0.004 eV (0.6% of their mean size), and by at most 0.03."], "outcome": "The top is a saddle that was converged on DFT's forces, with a negative curvature along its mode. DFT relaxations from its two sides gave the structures before and after it. Those could stop at 0.05 eV/Å, so either may be a shelf and no true minimum.", "top_above_the_reactants_eV": {"rev-vdW-DF2": 1.62, "r²SCAN+rVV10": 1.8, "optB88-vdW": 1.69, "RPBE": 1.75, "range": "0.18 eV, 10% of their mean size (0.18 eV without RPBE)"}, "reaction_energy_eV": {"rev-vdW-DF2": 0.9, "r²SCAN+rVV10": 0.91, "optB88-vdW": 0.92, "RPBE": 0.93, "range": "0.03 eV, 3% of their mean size (0.02 eV without RPBE)", "signs": "agree"}, "rates": {"about": "By transition-state theory, at kT/h over the highest in free energy of the top and the two sides, with no tunnelling, diffusion or count of equivalent paths. Where two fragments meet, a constant is per site, and is to be multiplied by both coverages. The adsorbate's atoms vibrate harmonically on a rigid slab, with imaginary modes and those under 50 cm⁻¹ raised to that, which understates the entropy of what is loosely bound.", "°C": [200, 300, 400], "forward": {"rev-vdW-DF2_zero_point_change_to_the_top_eV": -0.14, "rev-vdW-DF2_prefactor_over_the_top_at_300_°C_per_s": "3.2e+12", "log10_rate_constant_per_s": {"rev-vdW-DF2": [-3.3, -0.5, 1.4], "r²SCAN+rVV10": [-5.2, -2.1, 0.1], "optB88-vdW": [-4.1, -1.2, 0.9], "RPBE": [-4.7, -1.7, 0.4], "range": [1.9, 1.6, 1.3], "range_without_RPBE": [1.9, 1.6, 1.3]}}, "backward": {"rev-vdW-DF2_zero_point_change_to_the_top_eV": -0.04, "rev-vdW-DF2_prefactor_over_the_top_at_300_°C_per_s": "4.7e+12", "log10_rate_constant_per_s": {"rev-vdW-DF2": [5.3, 6.6, 7.6], "r²SCAN+rVV10": [3.6, 5.2, 6.3], "optB88-vdW": [4.8, 6.2, 7.2], "RPBE": [4.3, 5.8, 6.8], "range": [1.7, 1.4, 1.3], "range_without_RPBE": [1.7, 1.4, 1.3]}}}, "in_rev-vdW-DF2": {"apart": {"CHC*": "C to 2 Mo and 1 Si; C to 2 Mo", "C2*": "C to 1 Mo and 1 Si; C to 2 Mo and 1 Si", "H*": "H to 2 Mo"}, "along_the_path": {"before": {"eV_against_the_top_on_the_structures_mesh": -0.57, "parting_C2–H3_Å": 1.12, "bonded": "C to 2 Mo and 1 Si (×2)"}, "top": {"eV_against_the_top_on_the_structures_mesh": 0.0, "parting_C2–H3_Å": 1.64, "bonded": "C to 2 Mo and 2 Si; C to 2 Mo and 1 Si; H to 1 Mo"}, "after": {"eV_against_the_top_on_the_structures_mesh": -0.7, "parting_C2–H3_Å": 2.77, "bonded": "C to 2 Mo and 2 Si; C to 2 Mo and 1 Si; H to 2 Mo"}}, "at_the_top": {"bonds_to_the_slab_Å": {"C1–Si(s)": [1.93, 2.34], "C1–Mo(s)": [2.17, 2.31], "C2–Si(s)": [1.87], "C2–Mo(s)": [2.15, 2.33], "H3–Mo(s)": [1.8]}, "own_bonds_Å": {"C1–C2": 1.41}, "bader_charge_e": -2.32, "bader_charges_e": {"C1": -1.17, "C2": -1.02, "H3": -0.13}, "work_function_eV": {"clean": 4.92, "with_it": 4.93}, "d_band_centre_of_the_bonded_atoms_when_clean_eV": -0.35, "largest_move_of_a_slab_atom_Å": 0.5, "wavenumbers_cm-1": "939i 347 397 451 472 523 607 1198 1612", "structure_Å": "C1 0.00 0.00 0.13; C2 1.15 -0.82 0.19; H3 1.10 -2.37 0.70; Mo(s) 0.96 0.04 -1.97; Si(s) -0.91 -1.82 -1.02; Mo(s) -1.71 0.76 -0.97; Si(s) 0.70 1.80 0.16; Mo(s) 1.84 -2.51 -0.93; Si(s) 2.80 0.07 0.26"}}, "run_times": ["a search for a fragment's poses with the learned potential PET-MAD (57 atoms): 81 s on 16 vCPUs (AMD EPYC).", "a search for a step's saddles with the learned potential PET-MAD, 2 runs (57 atoms): 667 to 764 s each on 16 vCPUs (AMD EPYC, Intel Xeon).", "rev-vdW-DF2 search for a saddle and its ends in our DFT code, with the learned potential PET-MAD choosing the steps, 4 runs (57 atoms): 232 to 795 s each on 16 vCPUs (AMD EPYC, Intel Xeon).", "rev-vdW-DF2 relaxation of a slab in our DFT code (54 atoms): 20 s on 16 vCPUs (AMD EPYC).", "rev-vdW-DF2 single point on a slab in our DFT code, with a search for lower electronic states, 3 runs (54 to 57 atoms): 14 to 464 s each on 16 vCPUs (AMD EPYC, Intel Xeon).", "r²SCAN+rVV10 single point on a slab in our DFT code, with a search for lower electronic states, 2 runs (54 to 57 atoms): 105 to 151 s each on 16 vCPUs (Intel Xeon).", "optB88-vdW single point on a slab in our DFT code, with a search for lower electronic states, 2 runs (54 to 57 atoms): 19 to 43 s each on 16 vCPUs (AMD EPYC).", "RPBE single point on a slab in our DFT code, with a search for lower electronic states, 2 runs (54 to 57 atoms): 16 to 50 s each on 16 vCPUs (AMD EPYC, Intel Xeon).", "searches for saddles and their ends with a learned potential, and not DFT (57 atoms): 18 s on one shared H100.", "rev-vdW-DF2 force constants of an adsorbate by finite differences in our DFT code (57 atoms): 258 s on 16 vCPUs (Intel Xeon)."]}